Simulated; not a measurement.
{"formula": "CaRh2GaSi", "space_group": "I4mm", "property": "plasma frequency and Fermi velocity", "method": {"name": "r²SCAN", "program": "The DFT code and BoltzTraP2 26.3.1", "known_error": "In our tests on 28 metals, its plasma frequencies missed the measured ones by 13% in the median and were mostly too high, most of all in the magnets Fe and FeSn, at 1.7 and 2.6 times the measured."}, "notes": ["BoltzTraP2 interpolated the bands from 210 irreducible k-points. The sums over the Fermi surface are at 300 K, without spin–orbit coupling. The plasma frequency is Drude's, unscreened. All electrons are taken to have one mean free path λ, which isn't calculated. Correlations that make electrons heavier are left out."], "structure": {"cell": {"a": 4.151, "c": 10.081}, "sites": [["Ca", "2a", 0, 0, 0], ["Rh", "4b", 0, 0.5, 0.242], ["Ga", "2a", 0, 0, 0.3755], ["Si", "2a", 0, 0, 0.6345]], "relaxed_in": "r²SCAN", "starting_structure": "a calculated one from the Open Quantum Materials Database"}, "values": {"plasma_frequency_eV": 4.55, "rms_fermi_velocity_1e5_m_per_s": 6.05, "resistivity_times_mean_free_path_1e-16_ohm_m2": 14.7, "lowest_plasma_frequency_eV": 4.05, "highest_plasma_frequency_eV": 5.43, "resistivity_times_mean_free_path_along_best_axis_1e-16_ohm_m2": 11.3, "resistivity_times_mean_free_path_along_worst_axis_1e-16_ohm_m2": 17.4}, "ground_state": {"method": "r²SCAN", "program": "dft", "energy_above_hull_meV_per_atom": 0, "magnetic_order": "none"}, "notes_on_the_results": {"notes": ["The plasma frequency is 4.05 eV in the ab plane and 5.43 along c, with a root mean square of 4.55. On their own k-mesh, these sums have 0.38 states per eV and atom at the Fermi level.", "The resistivity times λ is 17.4 × 10⁻¹⁶ Ω m² in the ab plane and 11.3 along c, with a harmonic mean of 14.7."]}, "run_times": {"this_property": ["r²SCAN single point with band energies, 3 runs (5 atoms, 512 k-points): from 12 s (bands at 89 k-points) to 22 s (bands at 320 k-points) on 4 vCPUs (AMD EPYC), summing to 54 s.", "BoltzTraP2, band interpolation and Boltzmann transport, 2 runs (5 atoms, 4 bands): 6 s (89 irreducible k-points) and 7 s (210 irreducible k-points) on 4 vCPUs (AMD EPYC).", "Together these used 4.5 vCPU-minutes."]}}